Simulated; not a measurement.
{"formula": "Sr3PaO6", "space_group": "R-3", "property": "band gap", "method": {"name": "HSE06, without phonons or spin–orbit coupling", "program": "The DFT code, with its own PAW data", "known_error": "We have no test on such magnets, and in our tests on 44 magnetic insulators of 3d metals HSE06 missed the measured gap by 0.7 eV on average."}, "notes": ["Spin–orbit coupling, which is left out, may narrow this gap, as it does those of UO₃'s forms by 0.4 to 1.0 eV (Wei et al., 2025).", "Without it, HSE06's gaps for four of those are 0.3 to 1.3 eV wider than the measured ones.", "HSE06 with spin–orbit coupling isn't set up here for magnets.", "The remaining notes are on the crystal's structure and ground state.", "Few compounds of Pa have been made, so a missing competing phase is likelier than usual.", "The ground state's two gaps alone don't show whether spin–orbit coupling has inverted the bands.", "Without a U, r²SCAN can turn an insulating oxide or halide with moments into a metal.", "r²SCAN can give a metal moments that are too large, or that the real one lacks, and can choose the wrong order."], "values": {"band_gap_eV": 0.45, "gap_type": null, "least_direct_gap_eV": null, "band_gap_with_spin_orbit_eV": null, "sizes_of_the_largest_moments_within_atomic_spheres_μB": {"O": 0.22}}, "structure": {"cell": {"a": 10.138, "c": 12.085}, "sites": [["Sr", "18f", 0.036, 0.2669, 0.2131], ["Pa", "3a", 0, 0, 0], ["Pa", "3b", 0, 0, 0.5], ["O", "18f", 0.025, 0.1739, 0.8867], ["O", "18f", 0.0284, 0.1963, 0.4097]], "relaxed_in": "r²SCAN", "starting_structure": "a calculated one from the Alexandria database"}, "ground_state": {"method": "r²SCAN", "program": "dft", "energy_above_hull_meV_per_atom": 59, "band_gap_eV": 0.0, "band_gap_with_spin_orbit_eV": 0.07, "magnetic_order": "ferromagnetic", "kind_of_order_is_decided_in_this_method": false}, "notes_on_the_results": {"notes": ["By itself the majority spin has a gap of 5.52 eV, and the minority spin one of 0.45.", "The band edges were sought over the whole zone, but the least direct gap wasn't.", "HSE06's state is the lowest that the DFT code found in a search among other orbitals, spin states and valences, in the ground state's cell and magnetic order.", "It lies 5.9 meV per atom below the state that HSE06 reaches without a search, which has no gap.", "Atoms of O whose moments are alike in size in r²SCAN, at about 0.14 μB, have from 0.05 to 0.22 μB in it.", "Its electrons have less symmetry than the structure, which wasn't relaxed in that state.", "A distortion would probably widen the gap.", "The search can miss a lower state, and doesn't try orders of the charges or orbitals that need a larger cell.", "The gap is from a k-mesh of 54 points, and changes by under 1% on one of 128."]}, "run_times": {"this_property": ["HSE06 single point (20 atoms, 54 k-points, spin-polarised): 2.0 min on 16 vCPUs (Intel Xeon).", "HSE06 search for a lower state of the electrons (20 atoms, 54 k-points, spin-polarised): 67 min on 16 vCPUs (Intel Xeon).", "HSE06 single point with a search for the band edges (20 atoms, 54 k-points, spin-polarised): 2.4 min on 16 vCPUs (Intel Xeon).", "HSE06 single point with a search for the band edges, on a denser k-mesh (20 atoms, 128 k-points, spin-polarised): 6.8 min on 16 vCPUs (Intel Xeon).", "Together these used 21 vCPU-hours."]}}